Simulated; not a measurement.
{"step": "SiH2I2* → SiHI2* + H*", "covered_by": "N(CH3)2*, 5 in the cell, or 4.0 a nm²", "face": "tetragonal WSi₂(112)", "about": "Part of a network of reactions for the thermal atomic layer deposition of WSi2 on itself. The slab was cut from the crystal at rev-vdW-DF2's lattice (a = 3.226, c = 7.858 Å), and is 8.4 Å thick, with its lowest 57% of atoms held and Si outermost. In rev-vdW-DF2 it had the lowest surface energy of 19 endings of 9 low-index faces that aren't polar, each in its smallest cell, at chemical potentials midway between those of the film's equilibria with its two neighbouring solids. In rev-vdW-DF2's tests of this slab with Cl, CO and an adatom, a finer k-mesh than the energies' moved an energy of adsorption by up to 0.005 eV (0.3%), a wider cell (where the site was the same) by 0.04 eV (2.4%), and more held layers by 0.09 eV (5.5%), where the percentages are of those energies' mean size. Its outer atoms shift off their symmetric places, in patterns that lie within 0.02 eV a cell of one another. The film is taken to be this form of the crystal, though it may grow in another, or be amorphous.", "method": "Plane-wave PAW DFT in our DFT code. rev-vdW-DF2 made the structures and vibrations, from starts that learned potentials proposed, and r²SCAN+rVV10, optB88-vdW and RPBE are single points on those structures. optB88-vdW is close kin to rev-vdW-DF2, so their agreement shows little. RPBE has no dispersion, so it binds large fragments too weakly, to the slab and to each other. A star marks what is adsorbed. Energies are electronic, with no zero-point energy unless they say so. PET-MAD ran with D3 dispersion. The slab is W24Si60, with its lowest 48 atoms held, in a cell of 1.24 nm² by 27.5 Å, with a dipole correction. Its k-mesh is 2×2 shifted for structures and 3×3 for energies, which are extrapolated from a Gaussian smearing of 0.2 eV. Each energy had a search for lower electronic states. rev-vdW-DF2's also tested for a magnet, and the other methods have spin only where it found one. In a bond or a structure the slab's atoms are marked (s) and the layer's (l), and z is from the slab's highest atom under the layer alone. Atoms count as bonded within 1.22 times the sum of their covalent radii plus 0.1 Å, and hollows of different stacking aren't told apart. Wavenumbers are with the slab held still, so by the reduced mass the stretch of a bond to one of its atoms is too low, by up to about half where that atom is much the lighter. The layer is held still too, so the stretch of a heavy atom's bond to one of its light atoms can be several times too low. The layer's copies are spectators, and whatever the equation names is added to them. Every structure has that same count, which stay whole on the slab but are arranged anew, and its energy is taken against the layer alone, as its own search arranged it, which needn't be the lowest way. What is added can squeeze the spectators into the rest of a small cell, which can cost more than on a wide face at this coverage. Only a metal atom that is added, bare or in a complex, may bond to spectators, and not if one of its ligands is their like. Any other bond to one counts as another species, and so as another step. Whether such a layer would form, or last at a process's temperature, isn't tested here. Each reactant and product is at its lowest found, in a cell of its own with the whole layer. But SiH2I2* was sought by landing the free molecule, so a lower form may lie behind a barrier. A path may pass through such a form, and the values still count from the given one.", "the_layer_alone_in_rev-vdW-DF2": {"copies_by_their_bonds": {"N to 1 Si": 5}}, "search": "The learned potential PET-MAD began 18 scans and 40 guesses with the bonds half made, tried tops in 112 further arrangements of the spectators, and refined the lowest. DFT tried 3 of its lowest paths, and a lower one may exist. Moves between sites, of the spectators too, are taken to be faster than the step.", "known_errors": ["Against 15 barriers of small molecules on Ru, Rh, Ir and NiAl, derived from measurements (three are those of functionals that match molecular beams, one of them RPBE), the mean absolute error was 0.41 eV (46% of the mean size) in rev-vdW-DF2, 0.50 (55%) in r²SCAN+rVV10, 0.35 (39%) in optB88-vdW and 0.16 (18%) in RPBE. On average rev-vdW-DF2 put the 7 from the gas 0.56 eV (77%) too low, the 5 splittings on the surface 0.29 eV (31%) too low and the 3 recombinations 0.28 eV (22%) too high. In rev-vdW-DF2, 29 differences between them of over 0.2 eV (0.87 on average) were 58% off, and 86% had the right sign. So rev-vdW-DF2 missed our pass mark (0.2 eV and 25%, with differences under 50% off and 85% right in sign). RPBE met it. Trends between faces are barely tested. No measured case had a halogen, a precursor or a large ligand, or was on Mo or a silicide.", "That check is of clean faces. Among spectators only two values were checked, water's binding among O on Ru and CO's barrier to burning among O on Rh (with 0.44 of a layer, against the measured 0.5), and the mean absolute error was 0.18 eV (20% of the mean size) in rev-vdW-DF2, 0.33 (37%) in r²SCAN+rVV10, 0.18 (21%) in optB88-vdW and 0.27 (30%) in RPBE. These are too few for a pass.", "A lower arrangement may exist. A fragment that is no step's reactant has seldom had such a start.", "Of 161 random states and tops on covered faces, a search twice as long from another seed found one lower by over 0.1 eV for 29 (18%), by 1.12 eV at most, and only a higher one for 25. It found one for 1 of the 2 that had none.", "In 14 random cases with no spin in the narrower cells, VASP's r²SCAN+rVV10 gave the saddles' heights over their two ends within 0.008 eV of this program's on average (1.0% of their mean size), and 0.04 eV at worst."], "outcome": "The top is a saddle that was converged on DFT's forces, with a negative curvature along its mode. DFT relaxations from its two sides gave the structures before and after it. Those could stop at 0.05 eV/Å, so either may be a shelf and no true minimum.", "top_above_the_reactants_eV": {"covered": {"rev-vdW-DF2": 0.72, "r²SCAN+rVV10": 0.84, "optB88-vdW": 0.72, "RPBE": 1.15, "range": "0.43 eV, 50% of their mean size (0.12 eV without RPBE)"}, "clean": {"rev-vdW-DF2": 0.18, "r²SCAN+rVV10": 0.25, "optB88-vdW": 0.22, "RPBE": 0.28}}, "top_above_the_free_molecule_eV": {"covered": {"rev-vdW-DF2": 0.35, "r²SCAN+rVV10": 0.42, "optB88-vdW": 0.2, "RPBE": 1.4, "range": "1.20 eV, 203% of their mean size (0.22 eV without RPBE)", "signs": "agree"}, "clean": {"rev-vdW-DF2": -0.45, "r²SCAN+rVV10": -0.41, "optB88-vdW": -0.48, "RPBE": 0.46}}, "top_above_the_products_eV": {"covered": {"rev-vdW-DF2": 1.13, "r²SCAN+rVV10": 1.33, "optB88-vdW": 1.12, "RPBE": 0.33, "range": "1.00 eV, 102% of their mean size (0.21 eV without RPBE)"}, "clean": {"rev-vdW-DF2": 1.5, "r²SCAN+rVV10": 1.71, "optB88-vdW": 1.53, "RPBE": 1.55}}, "reaction_energy_eV": {"covered": {"rev-vdW-DF2": -0.4, "r²SCAN+rVV10": -0.49, "optB88-vdW": -0.4, "RPBE": 0.82, "range": "1.31 eV, 248% of their mean size (0.09 eV without RPBE)", "signs": "differ, but only by RPBE's"}, "clean": {"rev-vdW-DF2": -1.31, "r²SCAN+rVV10": -1.46, "optB88-vdW": -1.31, "RPBE": -1.27}}, "rates": {"about": "By transition-state theory, at kT/h over the highest in free energy of the top and the two sides, with no tunnelling, diffusion or count of equivalent paths. Where two fragments meet, a constant is per site, and is to be multiplied by both coverages. The adsorbate's atoms vibrate harmonically on a rigid slab, with imaginary modes and those under 50 cm⁻¹ raised to that, which understates the entropy of what is loosely bound. They leave out the layer's own vibrations and the entropy of its arrangements.", "°C": [200, 300, 400], "forward": {"rev-vdW-DF2_zero_point_change_to_the_top_eV": -0.13, "rev-vdW-DF2_prefactor_over_the_top_at_300_°C_per_s": "2.8e+12", "log10_rate_constant_per_s": {"rev-vdW-DF2": [6.0, 7.2, 8.1], "r²SCAN+rVV10": [4.8, 6.2, 7.2], "optB88-vdW": [6.1, 7.3, 8.1], "RPBE": [1.5, 3.5, 4.9], "range": [4.6, 3.8, 3.2], "range_without_RPBE": [1.3, 1.1, 0.9]}}, "backward": {"rev-vdW-DF2_zero_point_change_to_the_top_eV": -0.11, "rev-vdW-DF2_prefactor_over_the_top_at_300_°C_per_s": "2.4e+13", "log10_rate_constant_per_s": {"rev-vdW-DF2": [2.5, 4.4, 5.8], "r²SCAN+rVV10": [0.3, 2.6, 4.3], "optB88-vdW": [2.6, 4.5, 5.9], "RPBE": [10.9, 11.4, 11.7], "range": [10.6, 8.8, 7.4], "range_without_RPBE": [2.3, 1.9, 1.6]}}, "from_the_gas": {"about": "Of an ideal gas that is trapped at every collision, and then either leaves or takes this step, on 15 sites a nm². It assumes a free way to where the path begins, which may be a ready hole in the layer, so the real chance may be orders of magnitude lower.", "collisions_per_site_and_s_at_10_Pa": [4800.0, 4400.0, 4000.0], "log10_chance_per_collision_if_the_way_in_is_free": {"rev-vdW-DF2": [-7.3, -6.6, -6.1], "r²SCAN+rVV10": [-8.1, -7.2, -6.6], "optB88-vdW": [-5.7, -5.3, -5.0], "RPBE": [-18.5, -15.9, -14.0], "range": [12.8, 10.6, 9.0], "range_without_RPBE": [2.4, 1.9, 1.6]}}}, "in_rev-vdW-DF2": {"apart": {"SiH2I2*": "it lies clear of the slab", "H*": "H to 1 Si", "SiHI2*": "Si to 1 Si"}, "along_the_path": {"before": {"eV_against_the_top_on_the_structures_mesh": -0.73, "parting_Si2–H4_Å": 1.49, "bonded": "it lies clear of the slab"}, "top": {"eV_against_the_top_on_the_structures_mesh": 0.0, "parting_Si2–H4_Å": 2.07, "bonded": "H to 1 Si"}, "after": {"eV_against_the_top_on_the_structures_mesh": -0.05, "parting_Si2–H4_Å": 2.76, "bonded": "H to 1 Si"}}, "at_the_top": {"bonds_to_the_slab_Å": {"H4–Si(s)": [1.72]}, "own_bonds_Å": {"I1–Si2": 2.54, "Si2–H3": 1.5, "Si2–I5": 2.53}, "bader_charge_e": -0.56, "bader_charges_e": {"I1": -0.44, "Si2": 1.34, "H3": -0.63, "H4": -0.38, "I5": -0.45}, "work_function_eV": {"the_layer_alone": 3.69, "with_it": 4.82}, "wavenumbers_cm-1": "283i 19 35 39 42 63 99 156 319 324 640 707 729 777 2105", "to_the_nearest_spectators_Å": ["Si2–H(l) 2.79", "I1–H(l) 2.97", "Si2–H(l) 3.04"], "structure_Å": "I1 0.00 0.00 5.32; Si2 -2.00 -0.25 3.78; H3 -2.19 -1.72 3.95; H4 -1.94 -0.04 1.72; I5 -3.98 0.53 5.15; Si(s) -1.97 -0.02 0.00; H(l) -0.67 -2.45 2.71; H(l) 0.62 2.22 3.45; H(l) -3.40 1.96 2.22"}}, "notes": ["In RPBE the reactant lies above the free molecule at this structure, so barriers and rates from that state mean little there."], "doubts": ["Some of these results are doubtful; see the notes after them."], "notes_on_the_results": {"doubts": ["In rev-vdW-DF2 2 of 5 starts of SiHI2* on the clean face didn't stay as they were. The lowest of those became SiI2* + H*, 0.41 eV below the given state, which may be short-lived.", "In rev-vdW-DF2 the minimum just after the top is shallow, and lies about 1.08 eV above the products' own states. The way on from there wasn't followed, so the barrier may be too low.", "Past the top one product has yet to bond to the surface. DFT didn't follow the rest of the way, so the barrier may be too low."]}, "run_times": ["a search for a fragment's layers with the learned potential PET-MAD (165 atoms): 5,395 s on 16 vCPUs (AMD EPYC).", "anneals by molecular dynamics, and relaxations with a learned potential, and not DFT (129 atoms): 86 s on one shared H100.", "relaxations with a learned potential, and not DFT (129 atoms): 1 s on one shared H100.", "rev-vdW-DF2 relaxation of a slab in our DFT code, 5 runs (129 atoms): 134 to 363 s each on 16 vCPUs (AMD EPYC).", "rev-vdW-DF2 single point on a slab in our DFT code, with a search for lower electronic states, 4 runs (129 to 134 atoms): 40 to 313 s each on 16 vCPUs (AMD EPYC).", "a search for a fragment's poses with the learned potential PET-MAD (89 atoms): 413 s on 16 vCPUs (AMD EPYC).", "a search for a step's saddles with the learned potential PET-MAD, 2 runs (89 to 134 atoms): 2,688 to 3,239 s each on 16 vCPUs (AMD EPYC, Intel Xeon).", "a search for a fragment's poses among spectators with the learned potential PET-MAD (134 atoms): 552 s on 16 vCPUs (AMD EPYC).", "rev-vdW-DF2 search for a saddle and its ends in our DFT code, with the learned potential PET-MAD choosing the steps (134 atoms): 1,071 s on 16 vCPUs (Intel Xeon).", "r²SCAN+rVV10 single point on a slab in our DFT code, with a search for lower electronic states, 2 runs (129 to 134 atoms): 128 to 162 s each on 16 vCPUs (AMD EPYC).", "optB88-vdW single point on a slab in our DFT code, with a search for lower electronic states, 2 runs (129 to 134 atoms): 48 to 52 s each on 16 vCPUs (AMD EPYC).", "RPBE single point on a slab in our DFT code, with a search for lower electronic states, 2 runs (129 to 134 atoms): 35 to 141 s each on 16 vCPUs (AMD EPYC, Intel Xeon).", "rev-vdW-DF2 force constants of an adsorbate by finite differences in our DFT code (134 atoms): 374 s on 16 vCPUs (AMD EPYC)."]}